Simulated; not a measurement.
{"property": "migration barrier of a dopant or an impurity", "host": "ZnTe", "host_structure": "zinc-blende", "guest": "Br", "defect": "interstitial Br", "charge": 1, "unpaired_electrons": 0, "choice_of_charge": "A rough first look in r²SCAN tried the charges +1 and −1. This one was taken as the lowest of those over part of the gap. It needn't be the stable one at a given Fermi level.", "definition": "The highest point of the lowest path that was found on which the guest can travel without end in at least one direction, counted from the defect's lowest form (a form is a relaxed local minimum), at a fixed charge and spin. As for diffusion in equilibrium, the path needn't pass through that form, though a guest that starts there has to get out of it first. The guest may take a host atom's site while that atom stays beside it (within 3.3 Å for the lowest form, unless the path has a lower one, and about 4.7 Å on the way, or 0.3 Å more in the larger cell). It leaves out the energy to form the defect, and any trapping at others.", "method": "Plane-wave PAW DFT in our DFT code, on the host's r²SCAN lattice, with the supercell fixed and all atoms free. Forms were relaxed from many starts and joined by climbing-image elastic bands, in r²SCAN at 420 eV, in 64 sites with 2×2×2 k-points. The search then went on from its low forms and hops in 128 sites with one mean-value k-point. In all it took 81 relaxations and 48 bands in r²SCAN. r²SCAN's barrier is from single points on the deciding structures, at 520 eV with 2×2×2 k-points. HSE06's adds to each of those the change from r²SCAN to HSE06 in the 64-site cell, where both relaxed the forms and the bands. HSE06 had no search of its own. The barrier has no spin polarisation. Single points at 420 eV, with the searches' k-points, then tested the lowest form and the highest saddle against r²SCAN's triplet and, if that lay under 2.5 eV above, against a start with opposite spins. Warnings about magnetism can come from those. A charged cell has a uniform background, and no correction, which would nearly cancel in a barrier. There is no zero-point, thermal, spin–orbit or added dispersion term.", "known_errors": "Against measured barriers of interstitials, r²SCAN missed 13 in covalent semiconductors, mostly silicon, by 0.11 eV on average (at worst 0.75 too low); 5 of H, Li and He in TiO₂, SnO₂ and In₂O₃ by 0.42 eV on average (at worst 1.15 too low); and 10 loosely measured ones, most in nitrides, by 0.43 eV on average (at worst 1.15 too low). HSE06 did about as well. None was of a halogen or in HfO₂, ZrO₂ or Al₂O₃, and a measured barrier can include trapping or be along a harder direction. The search can miss a lower form or path. A second one, with other random starts and twice the effort, moved 3 of 97 barriers by over 0.1 eV. VASP, on the same structures, came within 0.02 eV of 18 r²SCAN barriers of closed-shell defects in hosts with a gap, on average, and 0.11 at worst.", "doubts": ["Some of these results are doubtful; see the notes after them."], "migration_barrier_eV": {"r2SCAN": 0.55, "HSE06": 0.55}, "r2SCAN_barrier_is_for_travel": "in all three dimensions", "directions": {"about": "These are r²SCAN's as relaxed, and those by extent count from form A. Directions and planes are in the conventional cell, and stand for their equivalents, which together may span more dimensions than one path does. All but the lowest had a lighter search, and so are upper bounds.", "r2SCAN_barriers_by_extent_of_travel_eV": {"in all three dimensions": 0.7}}, "path": {"about": "Structures and energies here are r²SCAN's as relaxed, before the final single points, and energies count from form A. A letter stands for all of a form's copies by symmetry, and a hop may be taken either way. Up to five of the lowest forms are listed, with those on the path. Other atoms than those named may lie well off their sites. A hop's end can differ from its form's energy, since with few k-points the copies do, and since nearly alike structures count as one form.", "forms": {"A": {"r2SCAN_energy_eV": 0.0, "is": "Br between the sites. Nearest to the guest are 1 Zn at 2.45 Å and 1 Te at 2.62 Å."}, "B": {"r2SCAN_energy_eV": 0.22, "is": "Br between the sites. Nearest to the guest are 1 Zn at 2.46 Å and 1 Te at 2.60 Å."}}, "hops": [{"hop": 1, "between": ["B", "B"], "largest_moves": "Te by 1.5 Å and Br by 1.3 Å", "r2SCAN_energies_along_it_eV": [0.22, 0.25, 0.38, 0.7, 0.47, 0.19, 0.05, 0.01], "is_the_highest": true}, {"hop": 2, "between": ["A", "A"], "largest_moves": "Zn by 1.4 Å and Br by 1.1 Å", "r2SCAN_energies_along_it_eV": [0.15, 0.2, 0.34, 0.41, 0.42, 0.42, 0.32, 0.23]}, {"hop": 3, "between": ["A", "A"], "largest_moves": "Br by 1.8 Å", "r2SCAN_energies_along_it_eV": [0.16, 0.21, 0.33, 0.25, 0.17, 0.16]}], "a_sequence_of_hops_that_repeats": [1, 2, 3], "at_the_highest_saddle": "Nearest to the guest are 1 Te at 2.52 Å and 2 Zn at 2.66 to 2.71 Å."}, "r2SCAN_as_relaxed_by_sites_in_the_supercell_eV": {"64": 0.54, "128": 0.7, "64, for the larger cell's form and saddle": 0.54}, "structures": {"about": "The cells are the host's r²SCAN ones. The atoms are those within 4.5 Å of the guest, in Å from it, as r²SCAN relaxed them. The saddle needn't lie beside the lowest form.", "space_group": "F-43m (216)", "conventional_cell_ang": [[6.114, 0.0, 0.0], [0.0, 6.114, 0.0], [0.0, 0.0, 6.114]], "supercell_ang": [[0.0, 12.227, 12.227], [12.227, 0.0, 12.227], [12.227, 12.227, 0.0]], "lowest_form": ["Br 0.00 0.00 0.00", "Zn 2.12 0.88 0.86", "Te -0.23 -1.83 -1.85", "Te 0.16 2.19 2.17", "Zn -1.57 -2.92 0.33", "Zn -1.57 0.35 -2.94", "Te -2.89 -1.16 1.86", "Te -2.88 1.87 -1.18", "Zn -1.38 0.40 3.44", "Zn -1.38 3.46 0.37", "Te 3.27 -1.14 1.97", "Te 3.26 1.99 -1.16", "Zn 1.99 -2.81 -2.83", "Zn -4.44 0.37 0.35"], "highest_saddle": ["Br 0.00 0.00 0.00", "Te 0.43 -0.41 -2.45", "Zn 2.11 1.53 0.50", "Zn -1.57 -2.15 0.48", "Te 0.28 2.87 1.80", "Te -2.92 -0.35 1.77", "Zn -1.26 1.19 3.21", "Zn -1.38 1.32 -3.31", "Te 3.43 -0.38 1.66", "Te 0.33 -3.47 1.64", "Te -2.69 2.63 -1.45", "Zn 1.83 -1.88 3.16", "Zn -1.20 4.24 0.07", "Zn -4.29 1.15 0.06", "Zn 2.15 -2.22 -3.25"]}, "notes_on_the_results": {"doubts": ["The final single points moved r²SCAN's barrier by -0.15 eV, so it depends on the k-points, or on which electronic state a run finds."]}, "warnings_in_any_run_including_those_set_aside": {"cutoff_below_recommended": "The cutoff of 420 eV is below the recommended 500 eV.", "barrier_in_doubt": "The path is highest at an end point, so it has no barrier, to the accuracy of force_tolerance.", "neb_end_point": "The last end point has a residual force of 0.435 eV/Å, so the barrier from this end point is underestimated.", "lost_moment": "An atom or the cell lost its initial magnetic moment."}, "run_times": ["a first look at one charge, with several r²SCAN relaxations side by side, in our DFT code (65 atoms): 939 s on 16 vCPUs (AMD EPYC).", "a stretch of the search, which is many r²SCAN relaxations and elastic bands, in our DFT code, 5 runs (65 to 129 atoms): 2,624 to 6,319 s each on 16 vCPUs (AMD EPYC).", "r²SCAN single point, in our DFT code, 2 runs (65 atoms): 75 to 84 s each on 16 vCPUs (AMD EPYC).", "r²SCAN single point, at the higher cutoff and on the finer mesh, in our DFT code, 3 runs (129 atoms): 209 to 283 s each on 16 vCPUs (AMD EPYC).", "relaxations in r²SCAN and then in HSE06, in our DFT code (65 atoms): 323 s on 16 vCPUs (AMD EPYC).", "elastic bands in r²SCAN and then in HSE06, with their ends' relaxations, in our DFT code, 2 runs (65 atoms): 970 to 1,153 s each on 32 vCPUs (AMD EPYC).", "HSE06 single point, in our DFT code (65 atoms): 350 s on 16 vCPUs (AMD EPYC).", "r²SCAN single points that test a closed shell against spin-polarised states, in our DFT code (129 atoms): 486 s on 16 vCPUs (AMD EPYC).", "r²SCAN and HSE06 single points that test a closed shell against spin-polarised states, in our DFT code, 2 runs (65 atoms): 2,086 to 2,094 s each on 16 vCPUs (AMD EPYC)."]}